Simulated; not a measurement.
{"formula": "Al2Si4O11", "space_group": "P-1", "property": "point defect", "of": {"defect": "O vacancy", "site": ["O", "1a", 0, 0, 0]}, "method": {"name": "r²SCAN+rVV10 supercell at one k-point, searched from several starting structures in PBEsol, corrected for its size, and set against HSE06's band edges", "program": "VASP 6.6.1, with our DFT code for the band edges and the permittivity, and pydefect 0.10.1 for the correction", "known_error": "Seven anion vacancies' levels were 0.6 eV from measured ones on average; formation energies were 0.5 eV off for Schottky and Frenkel pairs, nearly all in halides, and a like calculation of neutral oxygen vacancies was 0.8 eV off."}, "notes": ["The remaining notes are on the crystal's structure and ground state.", "The gap in r²SCAN+rVV10 is typically 20 to 30% too narrow, by our tests."], "caution": "Some of these results are doubtful; see the notes after them.", "structure": {"cell": {"a": 5.182, "b": 5.189, "c": 9.364, "alpha": 85.86, "beta": 79.27, "gamma": 61.36}, "sites": [["Al", "2i", 0.1879, 0.1873, -0.0002], ["Si", "2i", 0.2324, 0.5103, 0.7021], ["Si", "2i", 0.4129, 0.137, 0.2993], ["O", "1a", 0, 0, 0], ["O", "2i", 0.0613, 0.2812, 0.3687], ["O", "2i", 0.1163, 0.4895, 0.8749], ["O", "2i", 0.3998, 0.1813, 0.6319], ["O", "2i", 0.461, 0.6432, 0.6755], ["O", "2i", 0.449, 0.0757, 0.1259]], "relaxed_in": "r²SCAN+rVV10", "starting_structure": "a measured one from the Crystallography Open Database"}, "values": {"host_band_gap_eV": 6.12, "stable_charges": [2, 1, 0, -1], "transition_levels": [{"charges": "+2/+1", "above_valence_band_eV": 1.8, "below_conduction_band_eV": 4.32}, {"charges": "+1/0", "above_valence_band_eV": 2.23, "below_conduction_band_eV": 3.89}, {"charges": "0/-1", "above_valence_band_eV": 6.09, "below_conduction_band_eV": 0.02}], "formation_energy_with_fermi_level_at_valence_band_top_eV": {"+2": -2.64, "+1": -0.84, "0": 1.38, "-1": 7.47}, "formation_energy_with_fermi_level_in_mid_gap_eV": 1.38, "growth_for_these_energies": {"favours_the_defect": "most", "chemical_potentials_from_elements_at_0_K_eV": {"O": -4.58}, "in_equilibrium_with": ["the phases into which the crystal would decompose, in its place", "elemental Si", "solid Al₂SiO₅ from the Materials Project"]}, "opposite_growth": {"chemical_potentials_from_elements_at_0_K_eV": {"O": -1.1}, "in_equilibrium_with": ["the phases into which the crystal would decompose, in its place", "O₂ gas at 1000 K and 1 bar"], "adds_to_formation_energy_eV": 3.48}, "unpaired_electrons": {"+2": 0, "+1": 1, "0": 0, "-1": 1}, "capture_of_a_carrier": {"charge_before": 1, "captures": "electron", "zero_phonon_line_eV": 3.89, "relaxation_energy_eV": 1.62, "mean_phonon_energy_meV": 60, "huang_rhys_factor": 27.2, "classical_barrier_to_nonradiative_capture_eV": 0.8, "emission_peak_if_radiative_eV": 2.27, "emission_width_at_300_K_eV": 0.81}}, "ground_state": {"method": "r²SCAN+rVV10", "program": "our DFT code", "energy_above_hull_meV_per_atom": 56, "magnetic_order": "none"}, "notes_on_the_results": {"notes": ["Charges from +2 to −2 were calculated, in a supercell of 68 atoms whose images lie 10.4 Å apart. There, at one mean-value k-point, away from Γ, VASP relaxed 14 defect structures with PBEsol, and then, with r²SCAN+rVV10, the best at each charge that the defect held. A relaxation stops, often at its first step in the second functional, once it is predicted to gain under 4 meV more in the first or 8 meV in the second, and that gain is counted. One that runs out of steps may have up to 50 meV left. The size correction (after Kumagai and Oba) uses a static permittivity of 4.1 to 5.8 by axis. Of three sites it is on the one that is lowest at a charge of +2, by 0.53 and 3.58 eV in PBEsol. Its other charges were started only there, and on another site its levels may differ. Of the six sites that O has, only three were calculated.", "Aligned by the mean electrostatic potential, HSE06's valence-band top lies 0.84 eV below r²SCAN+rVV10's, and its conduction-band bottom 0.44 eV above r²SCAN+rVV10's, whose gap is 4.84 eV with the supercell's settings. Unless it is said below, a deep level stays put while those edges move, so its depth changes by that edge's shift.", "At a charge of +2, its 2 nearest Al (at first 1.67 Å away) move about 0.55 Å outwards. At a charge of +1, with one unpaired electron and 47% of the atoms' spin on two Al, its 2 nearest Al (at first 1.67 Å away) move by under 0.05 Å on average. At a charge of 0, its 2 nearest Al (at first 1.67 Å away) move about 0.3 Å inwards. At a charge of −1, with one unpaired electron and 58% of the atoms' spin on two Al and four O, its 2 nearest Al (at first 1.67 Å away) move about 0.4 Å inwards.", "These energies put the crystal 56 meV per atom above its competing phases of other formulas, so it is taken as level with them, which narrows the chemical potentials' range or fixes them.", "At a charge of +1 the defect can capture an electron from the conduction-band bottom, which frees 3.89 eV. The atoms then move, by 2.6 amu^½ Å in mass-weighted distance, and give 1.62 eV to phonons, so the emission peaks at 2.27 eV. Of that relaxation, 0.42 eV is the correction for the cell's size, mostly for the ions' polarisation beyond it. The motion and its forces are only those within the cell. By the forces that set off that motion, the phonons' mean energy is 60 meV, and so the Huang–Rhys factor is 27. That makes the band 0.73 eV wide at half its height in the cold, and 0.81 eV at 300 K. The two states' parabolas cross 0.80 eV up, which is the classical barrier to capture without light. Any error in HSE06's gap passes into these energies. Stiff modes rule the phonons' mean energy, so the Huang–Rhys factor is a lower bound. In our tests in GaN, this method's emission peaks were 0.15 to 0.9 eV too low.", "These numbers aren't settled, and are only for information. With the Fermi level at the valence-band top, the formation energy came out at 14.71 eV at a charge of −2.", "O₂ is taken as no richer than at 1000 K and 1 bar, and all else is at 0 K. With the Fermi level less than 1.32 eV above the valence-band top its energy is below zero, so it would form until it had pushed the Fermi level back. No growth is in equilibrium with so unstable a crystal. Its own atoms' chemical potentials are on average 0.06 eV higher than those that are used, and one element's may be several times that, which would shift the formation energies, but not the levels.", "The size correction reaches 1.6 eV, so the energy at a charge of +2 is less sure. The level (0/−1) lies inside r²SCAN's own conduction band, and would leave the gap if it moved with that edge to HSE06's. The level (0/−1) lies so near the conduction-band bottom that the charge −1 may not be stable. HSE06 often makes so wide a gap too narrow, by a few tenths of an eV or, in the widest, by over 2 eV, so levels may lie further from one edge or both than is given, and one just inside the true gap may be missed. The edges' error also passes into the formation energies of charged states, and of those with a shallow or localised carrier."]}, "run_times": {"this_property": ["Our DFT code, r²SCAN single point (17 atoms, 60 k-points): 8 s on 4 vCPUs (AMD EPYC).", "Our DFT code, r²SCAN single point (17 atoms, 196 k-points): 7 s on 16 vCPUs (AMD EPYC).", "Our DFT code, r²SCAN single point with band energies, 2 runs (17 atoms): 7 s (60 k-points, bands at 132 k-points) and 7 s (108 k-points, bands at 4 k-points) on 16 vCPUs (AMD EPYC).", "Our DFT code, r²SCAN single point with band energies (17 atoms, 60 k-points, bands at 7 k-points): 7 s on 4 vCPUs (AMD EPYC).", "Our DFT code, HSE06 single point with band energies (17 atoms, 30 k-points, bands at 1 k-point): 54 s on 16 vCPUs (AMD EPYC).", "Our DFT code, r²SCAN DFPT Γ-point phonons, permittivity and Born charges with their ground state (17 atoms, 60 k-points, further k-points of its own for the field's response): 27 s on 16 vCPUs (AMD EPYC).", "pydefect, finite-size charge corrections, 16 runs: 1 to 3 s each on 4 vCPUs (AMD EPYC), summing to 34 s.", "Its runs, timed or not, include those on the perfect crystal, and any on an element, but not those behind its hull of competing phases."]}}